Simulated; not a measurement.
{"formula": "SrHf(PO4)2", "space_group": "C2/m", "property": "effective masses", "method": {"name": "r²SCAN without spin–orbit coupling or phonons, as the bare bands' conductivity masses, averaged over each edge's carriers at 300 K", "program": "The DFT code and BoltzTraP2 26.3.1", "known_error": "We have no test on bands as narrow as its holes', whose masses depend strongly on the functional, and whose real carriers often hop as small polarons, while in our tests the electrons' masses of 12 semiconductors were 8% off HSE06's."}, "notes": ["A carrier's mass is the harmonic mean over directions.", "The distance to the next band is the least at one k-point, among the states within 0.1 eV of the edge.", "Values are capped at 50 mₑ. A heavier mass is only rough, and the interpolation's noise can make it far too light.", "Coordinates of k are in the reciprocal axes of the conventional cell.", "The remaining notes are on the crystal's structure and ground state.", "The gap in r²SCAN is typically 20 to 30% too narrow, by our tests."], "values": {"electron_mass_mₑ": 1.9, "electron_masses_by_direction_mₑ": {"along b": 0.96, "at 11° from c": 2.8, "at 11° from the normal to the bc plane": 5.9}, "electron_density_of_states_mass_mₑ": 2.3, "effective_density_of_conduction_states_at_300_K_per_cm3": 9e+19, "conduction_bottom_at": "zone-boundary point k = (1, 0, 0)", "distance_to_the_next_conduction_band_eV": 0.37, "hole_mass_mₑ": 4.1, "hole_masses_by_direction_mₑ": {"along b": 2.2, "at 20° from [10−1]": 4.0, "at 14° from [101]": "over 50"}, "hole_density_of_states_mass_mₑ": 8.0, "effective_density_of_valence_states_at_300_K_per_cm3": 5.7e+20, "valence_top_at": "zone-boundary point k = (1, 0, 0)", "distance_to_the_next_valence_band_eV": 0.13}, "structure": {"cell": {"a": 8.315, "b": 5.318, "c": 7.528, "beta": 92.39}, "sites": [["Sr", "2a", 0, 0, 0], ["Hf", "2c", 0, 0, 0.5], ["P", "4i", 0.3636, 0, 0.7277], ["O", "4i", 0.2358, 0, 0.575], ["O", "4i", 0.2985, 0, 0.9111], ["O", "8j", 0.0304, 0.2625, 0.2977]], "relaxed_in": "r²SCAN", "starting_structure": "a calculated one, made by putting other elements into a structure from the Materials Project or the Crystallography Open Database and relaxing it with the learned potential PET-OMat"}, "ground_state": {"method": "r²SCAN", "program": "dft", "energy_above_hull_meV_per_atom": 9, "magnetic_order": "none"}, "notes_on_the_results": {"notes": ["Holes, whose edge lies at the zone-boundary point k = (1, 0, 0): 2.16 mₑ along b, 4.04 at 20° from [10−1] and 74 at 14° from [101], with a harmonic mean of 4.14. Their density-of-states mass, with all bands and valleys, is 7.98 mₑ. At the edge's own wavevector, the next band lies 0.21 eV lower. Among the states within 0.1 eV of the edge, that vertical distance falls to about 0.13 eV."]}, "run_times": {"this_property": ["r²SCAN single point with band energies, 5 runs (12 atoms, 63 k-points): from 9 s (bands at 101 k-points) to 13 s (bands at 256 k-points) on 16 vCPUs (AMD EPYC), summing to 53 s.", "BoltzTraP2, band interpolation and Boltzmann transport (12 atoms, 6 bands, 609 irreducible k-points): 10 s on 4 vCPUs (AMD EPYC).", "Together these used 15 vCPU-minutes."]}}